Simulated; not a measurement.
{"formula": "RbSrCoH6", "space_group": "F-43m", "property": "spin–orbit splittings at the band edges", "method": {"name": "r²SCAN with spin–orbit coupling", "program": "dft", "known_error": "In our tests on 11 semiconductors with no atom heavier than tellurium, r²SCAN's split-off energies were typically 5% under the measured ones (in Carrier and Wei, arXiv:cond-mat/0403409), while its gaps are usually too narrow, and its spin splittings have had only one test against measurement (Sakano et al., arXiv:1205.3005)."}, "notes": ["The bands, and so the gap, were made self-consistent with spin–orbit coupling, with no atom moved.", "The remaining notes are on the crystal's structure and ground state.", "The gap in r²SCAN is typically 20 to 30% too narrow, by our tests."], "values": {"r²SCAN_gap_without_the_coupling_eV": 2.35, "r²SCAN_gap_with_the_coupling_eV": 2.3, "valence_top_at": "Γ", "conduction_bottom_at": "X", "valence_split_off_energy_eV": 0.089, "valence_spin_splitting_meV": 0, "valence_spin_splitting_coefficient_α_eV_Å": "under 0.05", "conduction_spin_splitting_meV": 0, "conduction_spin_splitting_coefficient_α_eV_Å": "under 0.05"}, "structure": {"cell": {"a": 7.719}, "sites": [["Rb", "4a", 0, 0, 0], ["Sr", "4b", 0.5, 0.5, 0.5], ["Co", "4c", 0.25, 0.25, 0.25], ["H", "24g", 0.0492, 0.25, 0.25]], "relaxed_in": "r²SCAN", "starting_structure": "a guess, made by putting other elements into a structure that a learned potential had relaxed, and scaling its cell"}, "ground_state": {"method": "r²SCAN", "program": "dft", "energy_above_hull_meV_per_atom": 1, "magnetic_order": "none"}, "notes_on_the_results": {"notes": ["Without the coupling, the valence edge at Γ is a threefold level. With it, the edge there is twofold, counting spins, and a fourfold level lies 89 meV lower, which is the split-off energy. The coupling has the reverse of its sign in p orbitals, so papers often give this energy a minus sign.", "Without the coupling, the conduction edge isn't a threefold level that lies clear of the other bands, so it gets no split-off energy.", "Spins at the valence edge: the band's two branches lie within 1 meV of each other. Near Γ they have no splitting that is linear in k, or one with a coefficient under 0.05 eV Å.", "Spins at the conduction edge: the band's two branches lie within 1 meV of each other. Near X they have no splitting that is linear in k, or one with a coefficient under 0.05 eV Å. The fit gives about 0.008, which is too small to be resolved here."]}, "run_times": {"this_property": ["r²SCAN+SOC single point with band energies (9 atoms, 5×5×5 k-mesh, with a search for the band edges over many further k-points): 15 s on 16 vCPUs (Intel Xeon)."]}}